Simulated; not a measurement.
{"formula": "InGa3O6", "space_group": "Cm", "property": "point defect", "of": {"defect": "O vacancy", "site": ["O", "2a", 0.3065, 0, 0.4133]}, "method": {"name": "r²SCAN supercell at one k-point, searched from several starting structures in PBEsol, corrected for its size, and set against HSE06's band edges", "program": "VASP 6.6.1, with our DFT code for the band edges and the permittivity, and pydefect 0.10.1 for the correction", "known_error": "Seven anion vacancies' levels were 0.6 eV from measured ones on average; formation energies were 0.5 eV off for Schottky and Frenkel pairs, nearly all in halides, and a like calculation of neutral oxygen vacancies was 0.8 eV off."}, "notes": ["Charges from +2 to 0 were calculated, in a supercell of 90 atoms whose images lie 9.5 Å apart. There, at one mean-value k-point, away from Γ, VASP relaxed ten defect structures with PBEsol, and then, with r²SCAN, the best at each charge that the defect held. A relaxation stops, often at its first step in the second functional, once it is predicted to gain under 4 meV more in the first or 8 meV in the second, and that gain is counted. One that runs out of steps may have up to 50 meV left. The size correction (after Kumagai and Oba) uses a static permittivity of 10.1 to 19.0 by axis. Of three sites it is on the one that is lowest at a charge of +2, by 0.74 and 1.85 eV in PBEsol. Its other charges were started only there, and on another site its levels may differ. Of the six sites that O has, only three were calculated.", "The remaining notes are on the crystal's structure and ground state.", "The gap of an oxide of Zn, Cd, In or tetravalent Sn in r²SCAN is often half the real one."], "caution": "Some of these results are doubtful; see the notes after them.", "values": {"host_band_gap_eV": 3.35, "stable_charges": [2, 0], "further_charges_may_be_stable": true, "transition_levels": [{"charges": "+2/0", "above_valence_band_eV": 2.99, "below_conduction_band_eV": 0.36}], "formation_energy_with_fermi_level_at_valence_band_top_eV": {"+2": -4.59, "0": 1.39}, "formation_energy_with_fermi_level_in_mid_gap_eV": -1.24, "growth_for_these_energies": {"favours_the_defect": "most", "chemical_potentials_from_elements_at_0_K_eV": {"O": -3.09}, "in_equilibrium_with": ["the phases into which the crystal would decompose, in its place", "elemental In", "solid Ga₂O₃ from the Materials Project", "solid InGaO₃ from the Materials Project"]}, "opposite_growth": {"chemical_potentials_from_elements_at_0_K_eV": {"O": -1.1}, "in_equilibrium_with": ["the phases into which the crystal would decompose, in its place", "O₂ gas at 1000 K and 1 bar"], "adds_to_formation_energy_eV": 1.99}}, "structure": {"cell": {"a": 11.506, "b": 3.174, "c": 6.763, "beta": 109.02}, "sites": [["In", "2a", 0, 0, 0], ["Ga", "2a", 0.2506, 0, 0.656], ["Ga", "2a", 0.4943, 0, 0.5226], ["Ga", "2a", 0.7876, 0, 0.2452], ["O", "2a", 0.3602, 0, 0.9164], ["O", "2a", 0.3065, 0, 0.4133], ["O", "2a", 0.6669, 0, 0.5822], ["O", "2a", 0.6329, 0, 0.074], ["O", "2a", 0.9572, 0, 0.291], ["O", "2a", 0.9924, 0, 0.6826]], "relaxed_in": "r²SCAN", "starting_structure": "a calculated one from the Alexandria database"}, "ground_state": {"method": "r²SCAN", "program": "our DFT code", "energy_above_hull_meV_per_atom": 96, "magnetic_order": "none"}, "notes_on_the_results": {"notes": ["The perfect crystal gains by a distortion that a defect or a carrier set off in another calculation, so it is probably unstable at 0 K, and these numbers are for the undistorted form.", "Aligned by the mean electrostatic potential, HSE06's valence-band top lies 0.72 eV below r²SCAN's, and its conduction-band bottom 0.29 eV above r²SCAN's, whose gap is 2.33 eV with the supercell's settings. Unless it is said below, a deep level stays put while those edges move, so its depth changes by that edge's shift.", "The level (+2/0) takes more than one electron at once (negative U), and there the charge +1 lies 0.28 eV higher by a hydrogen-like estimate.", "At a charge of +2, one Ga atom nearby moves 1.4 Å away from the site, and then has 4 O at 1.83 to 1.96 Å, while 2 other Ga atoms move 0.8 to 0.9 Å away from the site. At a charge of 0, one O atom nearby moves 1.1 Å, to lie between two empty sites, and then has 2 Ga at 1.95 Å and 1 In at 2.19 Å, while one other O atom moves 0.7 Å away from the site.", "These energies put the crystal 96 meV per atom above its competing phases of other formulas, so it is taken as level with them, which narrows the chemical potentials' range or fixes them.", "No run was made at a negative charge, since the search stops where PBEsol shows no level of the defect's own for more electrons, so such a state isn't ruled out.", "O₂ is taken as no richer than at 1000 K and 1 bar, and all else is at 0 K. With the Fermi level less than 2.29 eV above the valence-band top its energy is below zero, so it would form until it had pushed the Fermi level back. No growth is in equilibrium with so unstable a crystal. Its own atoms' chemical potentials are on average 0.10 eV higher than those that are used, and one element's may be many times that, which would shift the formation energies, but not the levels.", "Only the nearest neighbours are listed, so longer bonds may be left out. HSE06 often makes so wide a gap too narrow, by a few tenths of an eV or, in the widest, by over 2 eV, so levels may lie further from one edge or both than is given, and one just inside the true gap may be missed. The edges' error also passes into the formation energies of charged states, and of those with a shallow or localised carrier.", "The remaining notes are on the crystal's structure and ground state.", "The crystal's relaxation moved far from the starting structure."]}, "run_times": {"this_property": ["Our DFT code, r²SCAN single point (10 atoms, 96 k-points): 8 s on 4 vCPUs (AMD EPYC).", "Our DFT code, HSE06 single point with band energies (10 atoms, 96 k-points, bands at 3 k-points): 15 min on 16 vCPUs (AMD EPYC).", "Our DFT code, r²SCAN single point with band energies (10 atoms, 225 k-points, bands at 4 k-points): 11 s on 4 vCPUs (AMD EPYC).", "Our DFT code, r²SCAN DFPT Γ-point phonons, permittivity and Born charges with their ground state (10 atoms, 135 k-points, further k-points of its own for the field's response): 41 s on 16 vCPUs (AMD EPYC).", "pydefect, finite-size charge corrections, 7 runs: 2 to 4 s each on 4 vCPUs (AMD EPYC), summing to 23 s.", "Its runs, timed or not, include those on the perfect crystal, and any on an element, but not those behind its hull of competing phases."]}}